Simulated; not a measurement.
{"formula": "BaMnF4", "space_group": "I4_1/amd", "property": "magnetic ground state among collinear orders", "method": {"name": "r²SCAN+U (U = 1.7 eV on Mn)", "program": "dft", "known_error": "On oxides and halides with a U in our tests, it told rightly whether a magnet has a net moment or is an antiferromagnet in 158 of 184, missed measured ordered moments by 0.3 μB on average, and gave an order to 10 of 11 that really have none. Its competing phases and elements may have used any of our builds. Put on one zero, their energies agreed within 0.13 meV per atom in nine of ten, but about one magnetic run in fifty ended in another state."}, "notes": ["The moments are spins alone, and a site's is that within a sphere whose radius is about 0.4 of its atom's shortest bond.", "In our tests on five chlorides and bromides, the gap in r²SCAN with a U was up to 1.5 eV too narrow. We have tested no fluoride, whose gap may be several eV too narrow."], "caution": "Some of these results are doubtful; see the notes after them.", "values": {"magnetic_order": "antiferromagnetic", "kind_of_order_is_decided_in_this_method": false, "net_moment_μB_per_formula_unit": 0.0, "site_moments_μB": {"Mn": [4.07, -4.07], "F": [0.04, -0.04]}, "list_of_orders": [{"order": "the ground state's order (spins opposed in all of the Mn–Mn pairs at 4.42 Å and none at 6.79 Å)", "energy_meV_per_magnetic_atom": -0.4}, {"order": "spins opposed in 3/4 of the Mn–Mn pairs at 4.42 Å and half at 6.79 Å", "energy_meV_per_magnetic_atom": -0.3}, {"order": "spins opposed in half of the Mn–Mn pairs at 4.42 Å and half at 6.79 Å", "energy_meV_per_magnetic_atom": -0.2}, {"order": "spins opposed in half of the Mn–Mn pairs at 4.42 Å and all at 6.79 Å", "energy_meV_per_magnetic_atom": -0.2}, {"order": "parallel spins", "energy_meV_per_magnetic_atom": 0}]}, "structure": {"origin_choice": 2, "cell": {"a": 8.02, "c": 7.469}, "sites": [["Ba", "4a", 0, 0.75, 0.125], ["Mn", "4b", 0, 0.25, 0.375], ["F", "16h", 0, 0.0729, 0.1877]], "relaxed_in": "r²SCAN+U (U = 1.7 eV on Mn)", "starting_structure": "a calculated one from the Alexandria database"}, "ground_state": {"method": "r²SCAN+U", "program": "dft", "energy_above_hull_meV_per_atom": 103}, "notes_on_the_results": {"notes": ["By their coarse meshes of k-points, the list's energies can be several meV off.", "The lowest orders that were compared lie within 1 meV per magnetic atom of each other, so in this method the crystal would order only below about 10 K, if at all, unless other pairs of spins couple more strongly.", "The crystal lies 103 meV per atom above another structure of this formula, a measured one (COD 2104461) in space group Cmc2_1.", "The magnetic order is undecided, since the lowest states are too close to rank with confidence. One of them has a net moment of 5.0 μB per formula unit, and the values are for another. Spins are opposed in all of the Mn–Mn pairs at 4.42 Å. The spins form alternating (110) layers, 2.8 Å apart.", "This is the lowest state found from six collinear starts. The list's distances and energies, per Mn, are from rougher runs with fewer k-points, on the structure relaxed from parallel spins. With the full k-points, and relaxed only where that promised a gain, this state lies 0.4 meV per Mn below parallel spins. Relaxing this order promised next to no gain, so its structure is the one to which the parallel start relaxed. The gap depends on the order: in r²SCAN+U and on the same k-points, another state, with a net moment of 5.0 μB per formula unit, has a gap that is 0.26 eV narrower. The list leaves out further states, from −0.1 up."]}}